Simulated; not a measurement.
{"title": "the first reaction of F₂ near the Ge–Si dimer bond of (*Si)₂(*SiH)GeH, on Si₀.₅Ge₀.₅(100)-(2×1), with one H on each dimer atom, at site 3", "sort": "an etchant's first reaction at a bond", "process": "chemical etching, by neutral molecules or atoms in a vacuum, with no ions, light or solvent", "equation": "the surface + F₂(g) → 2 F (together on its neighbour Si53), with the surface's Ge45–Si53 and Si53–H77 parted, and Ge45–H77 formed", "notation": "A star marks an atom that is bound to the rest of the solid, a dot a dangling bond, and (g) one molecule or atom in the gas.", "surface": "Si₀.₅Ge₀.₅(100)-(2×1), with one H on each dimer atom.", "molecules": ["F₂, fluorine"], "method": {"slab": "The slab was cut from the bulk crystal, with 7 atomic layers and an H-capped back. The lowest 2 layers and their H are held. For this record DFT relaxed all but the 32 held atoms of the slab's 80 (Ge₂₈Si₂₈H₂₄), in a periodic cell of 11.07 by 11.07 Å at 90° (1.22 nm²) that is 25 Å high.", "dft": "Plane-wave PAW DFT, with a cutoff of 570 eV (around which the plane waves fade out), a 2×2 mesh of k-points shifted from Γ by 0.5 and 0.5 of a step, Gaussian smearing of 0.01 eV and a dipole correction. Each gas is one molecule in a box, at the same cutoff. Structures were converged on r²SCAN+rVV10's own forces, to 0.03 eV/Å unless a doubt says otherwise, by our optimiser, in which a learned potential only chooses the next point. Each energy is then a single point with a search for lower electronic states, magnetic ones included. The values in HSE06-D3(BJ), rev-vdW-DF2, RPBE and ωB97M-V are such single points on r²SCAN+rVV10's structures, and not those methods' own minima or saddles. RPBE has no dispersion term, so can put a state that dispersion binds, as it does a large adsorbed molecule, far too high.", "search": "Paths were searched with the potential PET-MAD (PET-MAD-S 1.6, learned from r²SCAN without spin), with D3(BJ) added. From 3 choices of reacting atoms it relaxed 80 poses with the bonds half made, tried to climb from 16 of them to saddles, and drove the bonds from 10 other starts, and found 10 paths, repeats included. The choices were of these sorts: end on; side on. One of the lowest paths was then tried in DFT. A lower path, or another reaction altogether, may exist. Any barrier between the gas and the path's start wasn't searched for in DFT. Beside those counts, a second search from 40 new starts, with another learned potential, offered DFT no further path. Paths that begin after some other reaction were refused.", "zero_point_terms": "They are harmonic, from the vibrations of 10 atoms at and around the reacting bonds, with all the others held.", "warnings": "The optimiser's points go through the program's interface for dynamics, which can warn of a trajectory's energy whenever the search jumps to an unrelated structure. A real change of electronic state at a given structure shows against its single point, and is then listed as a doubt."}, "known_errors": ["Where 17 saddles from the same search were set against experiments, mostly for small molecules on silicon and metals, r²SCAN+rVV10's energy from the gas was off by 0.38 eV on average (70% of their mean size), and too low in 16. Against seven measured activation energies of eliminations from silanes, halodisilanes and germanes in the gas, r²SCAN+rVV10 with zero-point terms was off by 0.18 eV on average (8%), and missed our mark on the changes between like reactions (0.28 eV off, or about 100% of their mean size). On those molecules ωB97M-V (7%) and CCSD(T) (5%) met our marks. The highest step of one atom's removal didn't predict the measured activation energies of eight whole etches of Si and SiO₂, and missed our mark. Three of those, all by halogens or their atoms, had a stage for which no path to a stable product was found, and the other five were off by 0.8 eV on average (about 80%).", "In a random 44 steps with a whole barrier, a harder search from another seed moved that by a mean 0.04 eV (3%), and lowered no highest saddle by over 0.05 eV, but in two it found only a barrier 0.3 or 0.5 eV (5 or 48%) higher. Of eight with a partial or stray path, it lowered one by 1.05 eV (75% of those barriers' mean). Of 11 with no barrier, it gave a saddle in one. ", "Energies are electronic ones, extrapolated to no smearing, with no zero-point, thermal or entropy terms and no spin–orbit coupling. They hold for this slab and coverage, and the slab's size wasn't varied for this case.", "Only this bond was searched, so the etchant may react more easily at another. "], "doubts": ["The alloy is one random arrangement, with each layer half Ge and every dimer Si–Ge, whereas Ge gathers at a real face.", "Some of these results are doubtful; see the notes after them."], "reacting_bonds": {"mechanism_searched": "A search for the cleavage of just this bond found no path from the whole etchant and surface. So this one asked only for one F–F bond's parting beside it, and the equation tells what followed.", "how_the_search_began": "side on", "bonds_to_break": ["F81–F82"], "pairs_that_the_search_drew_together": ["Ge50–F81", "Si53–F82"], "bonds_free_to_break_or_stay": ["Ge50–Si53"]}, "outcome": "No barrier was found along this path. DFT followed it downhill to the reacted state. It starts 0.28 eV below the reactants apart, with the gas's nearest atom 2.7 Å from one of the surface's.", "values": [{"quantity": "barrier from the path's start to its end", "definition": "No saddle was found, in r²SCAN+rVV10. The other methods didn't test that.", "eV": {"r²SCAN+rVV10": 0.0}}, {"quantity": "reaction energy, with further reactions", "definition": "The energy of the path's end less that of the reactants apart. It's negative where the step releases energy. The product is the minimum in which this path ends, and may not be the lowest. It includes changes that the search didn't ask for (in the path's end, Ge45–H77 formed).", "eV": {"r²SCAN+rVV10": -7.53, "HSE06-D3(BJ)": -7.31, "rev-vdW-DF2": -7.15, "RPBE": -6.62, "ωB97M-V": -7.58}, "agreement": "The slab's 4 methods with dispersion agree on the sign, and span 0.43 eV, or 6% of r²SCAN+rVV10's value. RPBE, without dispersion, has the same sign as r²SCAN+rVV10.", "zero_point_term_to_add_eV": {"r²SCAN+rVV10": 0.06}}], "states": {"about": "All of these are r²SCAN+rVV10's, unless a key names another method. An atom's number is its place in the cell, and a bonded neighbour is any atom within about 1.3 times the sum of the covalent radii, which at a saddle can be a mere contact. Energies count from the surface before the step, with any arriving gas far away. Stiff vibrations are the harmonic ones above 1300 cm⁻¹, of the atoms around the reacting bonds alone. Bader's charges are left out where their basins were doubtful, and on a slab with covalent bonds between like atoms, where their signs can mislead. Löwdin's are on another scale, and are too positive by the electrons that their orbitals miss, as their mean shows. A slab's gap and edges are those of the whole thin slab at its k-points, surface states and underside included, so they aren't the material's own. Those points omit Γ, so they can overstate even the slab's gap, and serve only to compare states. Where a molecule has no bound empty level, its LUMO is a state of its box. The dipole is the whole cell's, and is positive where its positive end is on top.", "in_order": [{"state": "the surface before the step", "is": "a minimum", "lengths_Å": {"Ge50–Si53": 2.44}, "stiff_vibrations_per_cm": [2062, 2162], "bonded_neighbours_Å": {"Ge50": "H74 1.54, Si47 2.40, Si42 2.41, Si53 2.44", "Si53": "H77 1.49, Ge46 2.38, Ge45 2.39, Ge50 2.44"}, "loewdin_charges_e": {"Ge50": 0.02, "Si53": 0.23, "mean of all atoms": 0.03}, "gap_eV": {"r²SCAN+rVV10": 1.68, "HSE06-D3(BJ)": 2.07}, "band_edges_from_the_vacuum_eV": {"r²SCAN+rVV10": {"highest_filled": -5.06, "lowest_empty": -3.38}, "HSE06-D3(BJ)": {"highest_filled": -5.27, "lowest_empty": -3.2}}, "dipole_e_Å": 0.01}, {"state": "the arriving gas", "is": "a molecule of F₂", "lengths_Å": {"F81–F82": 1.4}, "bonded_neighbours_Å": {"F81": "F82 1.40", "F82": "F81 1.40"}, "loewdin_charges_e": {"F81": 0.02, "F82": 0.02, "mean of all atoms": 0.02}, "homo_lumo_gap_eV": {"r²SCAN+rVV10": 4.73, "HSE06-D3(BJ)": 7.19}}, {"state": "the path's start", "is": "no minimum, but the point from which DFT's free relaxation began, as the potential's search placed it", "energy_eV": -0.28, "lengths_Å": {"F81–F82": 1.72, "Ge50–F81": 4.04, "Si53–F82": 3.24, "Ge50–Si53": 2.44}}, {"state": "the path's end", "is": "a minimum", "energy_eV": -7.53, "lengths_Å": {"F81–F82": 2.47, "Ge50–F81": 3.47, "Si53–F82": 1.61, "Ge50–Si53": 2.42}, "stiff_vibrations_per_cm": [2021, 2060], "bonded_neighbours_Å": {"Ge50": "H74 1.54, Si47 2.40, Si42 2.40, Si53 2.42", "Si53": "F81 1.60, F82 1.61, Ge50 2.42, Ge46 2.44", "F81": "Si53 1.60", "F82": "Si53 1.61"}, "loewdin_charges_e": {"Ge50": -0.05, "Si53": 1.24, "F81": -0.47, "F82": -0.47, "mean of all atoms": 0.03}, "gap_eV": {"r²SCAN+rVV10": 1.75, "HSE06-D3(BJ)": 2.15}, "dipole_e_Å": -0.2, "other_bonds_since_the_reactants": "Ge45–H77 and Si53–F81 formed, and Ge45–Si53 and Si53–H77 parted"}]}, "structures": {"about": "Positions in Å of the reacting groups and the atoms that hold them, with the vacuum along +z. The minima and saddles are r²SCAN+rVV10's. The slab is periodic in its plane, so two bonded atoms may be printed a cell apart.", "the path's start": "Si42 7.01 6.85 13.89; Ge45 9.65 4.26 13.88; Ge46 12.33 6.98 13.99; Si47 9.78 9.59 13.97; Ge50 8.80 7.78 15.24; Si53 10.52 6.05 15.26; H74 8.32 8.16 16.64; H77 10.87 5.57 16.62; F81 10.05 7.15 19.04; F82 10.88 8.02 17.80", "the path's end": "Si42 7.01 6.84 13.84; Ge45 9.60 4.12 13.71; Ge46 12.36 7.03 14.08; Si47 9.77 9.67 13.93; Ge50 8.66 7.95 15.18; Si53 10.69 6.80 15.84; H74 8.05 8.49 16.48; H77 10.55 5.09 14.43; F81 10.54 5.47 16.71; F82 11.21 7.83 16.96"}, "notes_on_the_results": {"doubts": ["By the path's end, Ge45–H77 formed, and Ge45–Si53 and Si53–H77 parted too. The search didn't ask for that, and the energies include it."]}, "run_times": ["search for the step's paths with the learned potential PET-MAD and D3(BJ), 2 runs (82 atoms): 643 to 4,974 s each on 16 vCPUs (AMD EPYC).", "starts for a second search with the learned potential PET-MAD and D3(BJ), 2 runs (82 atoms): 217 to 280 s each on 8 vCPUs (AMD EPYC).", "searches for saddles and their ends with a learned potential, and not DFT, 2 runs (82 atoms): 196 to 306 s each on one shared H100.", "r²SCAN+rVV10 relaxation, with the learned potential PET-MAD choosing the steps, 10 runs (80 to 82 atoms): 38 to 379 s each on 16 vCPUs (AMD EPYC, Intel Xeon).", "r²SCAN+rVV10 single point, with a search for lower electronic states, 16 runs (80 to 82 atoms): 73 to 811 s each on 16 vCPUs (AMD EPYC, Intel Xeon, Intel Xeon Platinum 8488C).", "r²SCAN+rVV10 relaxation of a molecule in the DFT code, with the learned potential PET-MAD choosing the steps (2 atoms): 16 s on 8 vCPUs (AMD EPYC).", "r²SCAN+rVV10 single point of a molecule in the DFT code, with a search for lower electronic states (2 atoms): 18 s on 8 vCPUs (AMD EPYC).", "r²SCAN+rVV10 search for saddles and their ends in the DFT code, with the learned potential PET-MAD choosing the steps, 3 runs (82 atoms): 1,008 to 7,594 s each on 16 vCPUs (AMD EPYC, Intel Xeon).", "search for the lowest product with the learned potential PET-MAD and D3(BJ) (82 atoms): 119 s on 16 vCPUs (AMD EPYC).", "rev-vdW-DF2 single point of a molecule in the DFT code, with a search for lower electronic states (2 atoms): 8 s on 8 vCPUs (AMD EPYC).", "RPBE single point of a molecule in the DFT code, with a search for lower electronic states (2 atoms): 5 s on 8 vCPUs (AMD EPYC).", "HSE06-D3(BJ) single point of a molecule in the DFT code, with a search for lower electronic states (2 atoms): 14 s on 8 vCPUs (AMD EPYC).", "ωB97M-V single point of a molecule in the DFT code, with a search for lower electronic states (2 atoms): 33 s on 8 vCPUs (AMD EPYC).", "rev-vdW-DF2 single point, with a search for lower electronic states, 7 runs (80 to 82 atoms): 45 to 212 s each on 16 vCPUs (AMD EPYC, Intel Xeon).", "RPBE single point, with a search for lower electronic states, 7 runs (80 to 82 atoms): 43 to 403 s each on 16 vCPUs (AMD EPYC, Intel Xeon, Intel Xeon 6975P-C).", "HSE06-D3(BJ) single point, with a search for lower electronic states, 2 runs (80 atoms): 22 to 24 s each on one H200.", "ωB97M-V single point, with a search for lower electronic states (80 atoms): 58 s on one H100.", "HSE06-D3(BJ) single point, with a search for lower electronic states, 5 runs (82 atoms): 442 to 2,621 s each on 16 vCPUs (AMD EPYC, Intel Xeon).", "ωB97M-V single point, with a search for lower electronic states, 5 runs (82 atoms): 1,932 to 5,138 s each on 16 vCPUs (AMD EPYC, Intel Xeon).", "r²SCAN+rVV10 force constants by finite differences in the DFT code, 5 runs (80 to 82 atoms): 374 to 1,494 s each on 16 vCPUs (AMD EPYC, Intel Xeon).", "r²SCAN+rVV10 force constants by finite differences in the DFT code (2 atoms): 20 s on 8 vCPUs (AMD EPYC).", "search for open lines to the bond with the learned potential PET-MAD and D3(BJ) (82 atoms): 491 s on 16 vCPUs (Intel Xeon).", "r²SCAN+rVV10 search for a direct attack in the DFT code, with the learned potential PET-MAD choosing the steps, 2 runs (82 atoms): 475 to 561 s each on 16 vCPUs (AMD EPYC, Intel Xeon).", "first guesses at the step's saddles with the learned potential PET-MAD and D3(BJ) (82 atoms): 355 s on 16 vCPUs (AMD EPYC).", "relaxations with a learned potential, and not DFT (82 atoms): 31 s on one shared H100.", "checks of the proposed structures with the learned potential PET-MAD and D3(BJ) (82 atoms): 23 s on 8 vCPUs (AMD EPYC).", "search for an intact product with the learned potential PET-MAD and D3(BJ) (82 atoms): 419 s on 16 vCPUs (AMD EPYC).", "ωB97M-V single point, with a search for lower electronic states (80 atoms): 52 s on one H200."]}